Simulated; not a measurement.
{"material": "amorphous Ba₃₀Si₃₀Zr₂₂La₁₈ oxide", "nominal_atomic_percent": {"Ba": 11.49, "La": 6.9, "O": 61.69, "Si": 11.49, "Zr": 8.43}, "how_its_cells_were_made": "The learned potential PET-MAD-S 1.6 cooled 6 melts of about 100 atoms (starting temperature 4100 to 4300 K) at 90 to 96 K/ps, with its pressure corrected to DFT's, to 45% of their starting temperature, and then to 300 K in a few ps. VASP, in r²SCAN+rVV10 without spin, then relaxed each glass's atoms and volume at 0 K. Springs kept the hot anions from pairing. So fast a quench leaves more disorder than a real glass has, and the composition may really crystallise or unmix.", "cell": "Number 6 of 6. One cell's values scatter about the glass's.", "atoms_in_the_cell": {"Ba": 11, "La": 8, "O": 63, "Si": 11, "Zr": 9}, "structure": {"method": "A learned potential's quench, last relaxed in r²SCAN+rVV10 by our DFT code.", "cubic_cell_side_angstrom": 11.81, "positions_angstrom": {"Ba": [[1.04, 3.31, 0.2], [9.55, 7.25, 5.67], [7.56, 11.44, 3.48], [4.44, 9.14, 2.2], [10.12, 0.67, 0.46], [4.42, 3.52, 9.59], [9.37, 4.0, 8.77], [7.65, 3.43, 1.06], [6.72, 3.77, 4.43], [0.8, 6.25, 8.64], [10.03, 10.86, 8.15]], "La": [[6.79, 7.06, 10.3], [2.89, 10.36, 5.65], [3.57, 9.15, 10.0], [2.85, 2.03, 4.3], [5.46, 7.55, 5.85], [4.36, 0.59, 11.65], [1.4, 11.06, 2.21], [1.49, 6.52, 2.67]], "O": [[3.22, 6.0, 0.98], [2.05, 4.49, 6.77], [6.03, 7.57, 3.63], [0.18, 1.33, 2.39], [8.22, 6.0, 0.47], [0.55, 2.66, 4.91], [8.8, 2.48, 10.91], [8.63, 8.35, 3.02], [10.26, 4.44, 1.62], [3.27, 11.51, 3.56], [9.04, 1.69, 2.61], [11.53, 0.31, 9.97], [6.69, 5.03, 9.07], [7.34, 1.44, 5.14], [3.58, 10.27, 0.13], [2.37, 4.17, 2.89], [2.88, 0.79, 6.59], [4.83, 2.64, 2.94], [10.45, 9.55, 5.72], [4.45, 6.75, 10.55], [10.69, 10.05, 3.03], [1.75, 0.53, 11.74], [2.83, 8.24, 4.33], [3.36, 1.15, 9.36], [7.1, 5.84, 6.44], [3.54, 6.01, 5.27], [1.35, 9.95, 10.15], [7.59, 11.09, 7.25], [11.03, 7.66, 10.43], [2.43, 4.96, 10.38], [5.27, 9.83, 5.93], [3.85, 3.02, 0.28], [0.35, 6.36, 0.73], [8.83, 10.29, 1.24], [9.04, 6.38, 9.76], [10.02, 3.73, 4.31], [11.18, 5.81, 3.75], [6.68, 3.35, 7.11], [4.7, 5.17, 7.39], [0.77, 10.82, 4.6], [2.05, 7.49, 10.82], [5.3, 0.67, 7.66], [6.62, 8.31, 0.68], [6.11, 8.24, 8.08], [10.46, 8.15, 1.12], [8.49, 5.56, 3.29], [6.18, 11.28, 1.06], [10.18, 0.16, 4.81], [5.84, 10.19, 10.05], [5.92, 5.22, 2.0], [1.6, 8.69, 1.72], [1.0, 6.59, 5.4], [11.8, 10.5, 0.29], [10.11, 8.2, 8.06], [8.57, 8.9, 10.19], [3.72, 10.62, 8.07], [8.23, 11.72, 10.61], [4.22, 3.44, 5.53], [11.04, 4.63, 10.6], [10.91, 4.98, 6.91], [8.36, 1.56, 8.57], [6.29, 1.77, 10.48], [2.79, 7.98, 6.95]], "Si": [[6.37, 4.89, 7.51], [3.68, 0.47, 7.96], [3.56, 4.68, 6.26], [2.44, 7.25, 5.57], [10.98, 10.54, 4.62], [7.84, 1.42, 10.14], [3.04, 6.23, 11.18], [9.96, 4.9, 3.15], [0.8, 11.33, 10.84], [9.66, 9.16, 2.07], [9.66, 7.87, 9.54]], "Zr": [[0.21, 4.57, 5.43], [7.24, 10.19, 11.62], [0.52, 8.49, 0.04], [7.06, 1.29, 7.01], [7.24, 6.9, 2.16], [10.28, 5.97, 11.78], [10.68, 1.82, 3.78], [5.93, 10.2, 7.86], [4.14, 4.15, 1.87]]}}, "density": {"method": "The volume that VASP's r²SCAN+rVV10 gave after the learned potential's quench.", "known_error": "It was 4% from the measured density (root mean square) in 45 oxide glasses and dense films.", "g_per_cm3": 4.8}, "thermal_conductivity": {"method": "Calculated by the harmonic theory of Allen and Feldman, in r²SCAN+rVV10 without spin, by our plane-wave PAW DFT code. That relaxed the cell's atoms again at its volume, to 0.003 eV/Å, and found its force constants by perturbation theory, at 500 eV and Γ. They were interpolated to 4×4×4 wavevectors, with the long-ranged forces of the Born charges. A mode's diffusivity sums its couplings to the others by the heat flux, and we gave that sum's delta function a Gaussian's standard deviation of 0.96 meV, which is four spacings of the lower half of the modes. The modes have Bose–Einstein statistics, and the structure is frozen at every temperature. Anharmonicity, the long free paths of sound waves, any electrons' heat and a film's interfaces are left out.", "known_error": "It usually reads low, and it failed its check on films. For about 55 bulk oxide glasses at room temperature, it gave a median 0.8 of the measured value, and 0.65 to 1.1 for eight in ten. About a quarter of those were measured as diffusivities, which we multiplied by our own heat capacities. For 19 oxide and nitride films the median was 0.8 too, but that range was 0.5 to 1.6, and it predicted the changes between one laboratory's films no better than assuming none. In–Zn and In–Ga–Zn oxides read 0.45 to 0.75, and no oxide of Hf or Zr could be checked. Other temperatures are nearly unchecked, and the cold values can be much lower still, as Si₃N₄'s was at 100 K.", "at_300_k_w_per_m_k": 0.535, "along_x_y_and_z_at_300_k_w_per_m_k": [0.534, 0.549, 0.523], "by_temperature_w_per_m_k": {"100 K": 0.315, "150 K": 0.405, "200 K": 0.465, "250 K": 0.506, "300 K": 0.535, "400 K": 0.572, "500 K": 0.592, "600 K": 0.605}}, "dielectric_response": {"method": "Perturbation theory in r²SCAN+rVV10 by our DFT code, on a shifted 2×2×2 mesh, with the ions' part from the harmonic modes at Γ. One soft mode can dominate that part in a cell.", "known_error": "These weren't themselves checked against measurements. In 356 oxide cells both constants were a median 2% above those of a method in VASP, whose static constant erred by about 25% against measured oxides. That one was 1.6 to 1.8 times too high for five of nine films with much La or Zr, and only 0.4 to 0.6 of the four highest measured constants, those of Nb₂O₅, SrTa₂O₆, LaLuO₃ and a bismuth borate.", "electronic_dielectric_constant": 3.37, "static_dielectric_constant": 15.9, "mean_born_charges_e": {"Ba": 2.73, "La": 3.96, "O": -2.17, "Si": 3.09, "Zr": 4.53}}, "run_times": ["r²SCAN+rVV10 relaxation, perturbation theory with a field and Allen–Feldman sums in our DFT code (102 atoms): 940 s on 16 vCPUs (AMD EPYC)."]}